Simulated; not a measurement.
{"formula": "AgBi2VO6", "space_group": "R3", "property": "elastic stiffness", "method": {"name": "r²SCAN, from the stresses under strains of about 1% with the atoms relaxed, at 0 K", "program": "dft", "known_error": "In our tests of r²SCAN on semiconductors and insulators without moments, the bulk modulus was typically 6% from the measured one (167 crystals), and the shear modulus 4%, mostly too high (57)."}, "notes": ["The constants are the independent ones, in Voigt's notation, with x along a and y in the plane of a and b.", "The values leave out spin–orbit coupling.", "The remaining notes are on the crystal's structure and ground state.", "r²SCAN puts Cu's and Ag's filled d levels too high, so such a compound's gap is typically 0.8 to 1.5 eV too narrow, and can close.", "With spin–orbit coupling a gap in r²SCAN is usually too narrow, so it needn't be nearer the real one than the gap without."], "caution": "The crystal's structure or ground state is in some doubt; see the notes after the results.", "structure": {"cell": {"a": 5.808, "c": 14.346}, "sites": [["Ag", "3a", 0, 0, 0], ["Bi", "3a", 0, 0, 0.2533], ["Bi", "3a", 0, 0, 0.75], ["V", "3a", 0, 0, 0.4692], ["O", "9b", 0.0064, 0.7453, 0.3638], ["O", "9b", 0.0592, 0.2946, 0.5225]], "relaxed_in": "r²SCAN", "starting_structure": "a calculated one from the Alexandria database"}, "values": {"bulk_modulus_GPa": null, "shear_modulus_GPa": null, "young_modulus_GPa": null, "poisson_ratio": null, "elastically_stable": false, "elastic_constants_GPa": {"C11": 142, "C12": 144, "C13": 28.4, "C33": 49.3, "C44": 23.6, "C14": 2.7, "C15": 3.8}, "density_g_per_cm3": 8.0}, "ground_state": {"method": "r²SCAN", "program": "dft", "energy_above_hull_meV_per_atom": 89, "magnetic_order": "none"}, "notes_on_the_results": {"notes": ["The crystal is mechanically unstable, and has no moduli: a strain in the proportions ε₄ = 0.1, ε₅ = −0.1, ε₆ = 1 lowers its energy.", "The remaining notes are on the crystal's structure and ground state.", "By learned potentials' estimate, a mixture with Bi₃VO₇ (from OQMD, space group P-1), which is large and not calculated here, lies about 6 meV per atom below the lowest calculated mixture of competing phases. That is too little for an estimate to count, so the energy above the hull may be too low. The estimate rests on a structure that a learned potential relaxed, and DFT didn't."]}, "run_times": {"this_property": ["r²SCAN relaxation in a fixed cell for the elastic constants, 4 runs (10 atoms, 5×5×5 k-mesh): from 18 s (6 steps) to 22 s (7 steps) on 16 vCPUs (AMD EPYC), summing to 80 s.", "r²SCAN relaxation in a fixed cell for the elastic constants (10 atoms, 5×5×5 k-mesh, 6 steps): 26 s on 4 vCPUs (AMD EPYC).", "Together these used 23 vCPU-minutes."]}}